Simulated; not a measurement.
{"formula": "BaGa2Si2O8", "space_group": "C2/c", "property": "band gap", "method": {"name": "HSE06, without phonons or spin–orbit coupling, but for the values that name the coupling", "program": "dft"}, "notes": ["Coordinates of k are in the reciprocal axes of the conventional cell.", "The remaining notes are on the crystal's structure and ground state.", "A real form can lie above another if it is made at high pressure or temperature. DFT can also misrank two forms, as r²SCAN puts rutile above anatase, and hcp Co above bcc."], "structure": {"cell": {"a": 13.497, "b": 13.243, "c": 8.75, "beta": 100.86}, "sites": [["Ba", "8f", 0.1861, 0.2499, 0.2157], ["Ga", "8f", 0.0762, 0.1239, 0.534], ["Ga", "8f", 0.1301, 0.434, 0.886], ["Si", "8f", 0.0766, 0.3621, 0.5204], ["Si", "8f", 0.1444, 0.0706, 0.9046], ["O", "8f", 0.0447, 0.3676, 0.9917], ["O", "8f", 0.0604, 0.1172, 0.9967], ["O", "8f", 0.1072, 0.2496, 0.4689], ["O", "8f", 0.1159, 0.4308, 0.3894], ["O", "8f", 0.1353, 0.051, 0.3984], ["O", "8f", 0.1376, 0.3838, 0.6951], ["O", "8f", 0.1425, 0.1187, 0.7341], ["O", "8f", 0.2499, 0.1159, 0.0043]], "relaxed_in": "r²SCAN", "starting_structure": "a measured one from the Crystallography Open Database"}, "values": {"band_gap_eV": 6.0, "gap_type": "indirect, but nearly direct", "valence_top_at": "zone-boundary point k = (1, 0, 0)", "conduction_bottom_at": "Γ", "least_direct_gap_eV": 6.01, "least_direct_gap_at": "Γ", "band_gap_with_spin_orbit_eV": 6.0}, "ground_state": {"method": "r²SCAN", "program": "dft", "energy_above_hull_meV_per_atom": 10, "band_gap_eV": 4.81, "magnetic_order": "none"}, "notes_on_the_results": {"notes": ["Spin–orbit coupling doesn't change the gap in r²SCAN on this structure, and so is taken not to change HSE06's.", "The remaining notes are on the crystal's structure and ground state.", "The crystal lies 10 meV per atom above another structure of this formula, one built by analogy with a form of BaAl₂Si₂O₈, in space group P2_1/c."], "on_the_method": {"known_error": "In our tests on crystals other than halides to which it gave 4 to 6 eV, HSE06 missed 14 measured band gaps by 0.4 eV on average, nearly always too narrow, and 28 edges of absorption by as much, either way."}}, "run_times": {"this_property": ["HSE06 single point with band energies (52 atoms, 8 k-points, bands at 2 k-points): 39 s on 32 vCPUs (AMD EPYC).", "r²SCAN+SOC single point with band energies (52 atoms, 18 k-points, with a search for the band edges over many further k-points): 52 s on 16 vCPUs (AMD EPYC).", "Together these used 35 vCPU-minutes.", "Of these, the runs added for a study of the band edges with spin–orbit coupling (methods run: r²SCAN+SOC) used 14 vCPU-minutes.", "A calculation may also rest on runs that weren't added for it."]}}